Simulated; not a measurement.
{"film": "amorphous In–Zn oxide (In:Zn = 2:1)", "defect": "one H in an oxygen vacancy", "method": "Plane-wave PAW DFT in VASP 6.6.1, with the potentials In_d, Ga_d_GW, Zn, O and H, at 450 eV, in a periodic amorphous cell of about 72 metal atoms, made self-consistent at the one k-point (¼, ¼, ¼). Each run begins with a rough one in PBEsol, which in a charged cell gives a BRMIX warning, as it starts from neutral atoms. Every run is a single point at a structure that r²SCAN relaxed in our DFT code, in a cell that a learned potential had quenched. A defect's structure is a minimum from a search about one site. It needn't be the lowest there, nor its charge the stable one. The cell has one defect for about 100 O, and a uniform background cancels any charge. Its O are matched to the perfect film's by the least movement, which also names any vacant site, and a distance from the defect is from the nearest of that site and its H. r²SCAN and LAK are meta-GGAs, and HSE06 is a screened hybrid. A quadrupole coupling, as NMR sees it, is C_Q = eQV_zz/h, where V_zz is the largest principal value in size of the electric field gradient at the nucleus, with the atoms at rest and no spin. η is that tensor's asymmetry, from 0 to 1, and near 1 the sign of C_Q means little. Q is 2.85783 for ²H, −25.58 for ¹⁷O, 772 for ¹¹⁵In, 107 for ⁷¹Ga and 122 for ⁶⁷Zn, in mb (Pyykkö, Mol. Phys. 116, 1328, 2018), the last good to 8%. The cores are frozen, so their polarisation is left out. The atoms described are any H, any hydroxyl's O, the nearest metal to any H on metal and, where electrons are trapped, the nearby metal or pair of metals whose spheres gain most s electrons in r²SCAN. Beside an H, those must also match the metals that hold the electrons in our DFT code. If that leaves no O or no metal, the most changed one is added, which is that within 4 Å whose 1s level the defect moves most, up or down. In, Ga and Zn count as bonded to O within 2.65, 2.35 and 2.5 Å, and to H within 2.45, 2.2 and 2.25, and H to O within 1.3.", "film's_making": "The film is modelled by 8 cubic, periodic and stoichiometric cells of 168 atoms, with no surface and no hydrogen of their own. A learned potential cooled each from a melt, at 30 K/ps from 1,900 to 700 K, at no pressure. Most compositions were cooled more slowly, but those like this one then tend to crystallise. r²SCAN relaxed the cells to zero pressure, though a cube keeps a shear stress of about 1 GPa, and aged them: it put a vacancy (neutral, and +2) or a proton at each O, or a hydride beside each metal atom, relaxed, undid that and relaxed again, and kept any form that was over 0.04 eV lower with no O–O or metal–metal bond. A wider search can still find lower ones. A sputtered or ALD film isn't made so, and its structure may differ.", "known_errors": "Against PySCF's r²SCAN with all electrons in 11 small molecules, the gradients at In, Ga and Zn were on average 10 to 12% too small with the usual potentials, and 2 to 4% with semicore ones, which free the next s and p shells. With either they were about 4% too small at O, and 3% too large at H. In four cells of amorphous InGaZnO₄, semicore potentials raised In's by 10%, Ga's by 9% and Zn's by 4%. No value here is corrected for that. In five defects' cells with the usual potentials, a cutoff of 600 eV or four k-points moved an element's in r²SCAN by under 1% on average. No larger cell was tried, and no second code has repeated a film.", "lab_check": "Against seven measured couplings of Zn, Ga and O in crystalline oxides and hydroxides, r²SCAN's median miss was 20%, which misses our bar of 15%, LAK's 20% and HSE06's 18%. r²SCAN's were 20 to 26% too small at three Ga, 43% at the one Zn, and up to 17% too large at three O. With semicore potentials, which we tried afterwards, its median miss was 18%. We found none at In or H, or in a film.", "series": "Quadrupole couplings: single H atoms in oxygen vacancies in amorphous In–Zn oxide (In:Zn = 2:1)", "cell": {"name": "cell 5, site 150", "atoms_with_no_defect": "In48 Zn24 O96", "side_Å": 12.98, "film's_density_g/cm³": 6.48}, "charge": "+1", "hydrogen_is": "H on metal", "metals_about_the_vacant_site_in_the_perfect_film": "In3", "atoms_within_4_Å_of_the_defect_or_described_below,_by_their_numbers_in_this_cell,_xyz_in_Å": "the vacant site: -0.13 0.13 -0.12; H 167: 0.00 0.00 0.00; In 46: 1.58 0.47 0.76; In 6: 0.47 -1.89 -0.91; O 138: -2.07 0.69 -1.38; In 0: -2.36 0.01 0.78; O 75: 2.25 -0.73 -1.16; O 122: -1.87 -2.02 -0.25; O 113: -1.31 -0.78 2.32; O 81: 0.64 1.51 2.37; O 86: -0.50 -1.37 -2.69; In 36: -0.59 0.74 -3.11; O 117: 0.82 -2.92 0.90; O 156: -2.24 2.12 1.16; In 19: -1.60 2.90 -0.76; Zn 60: -2.55 -1.32 -1.99; O 110: 2.90 -1.01 1.50; O 97: 2.82 1.97 0.12; In 8: -1.41 -2.91 1.82; O 164: -0.84 2.80 -2.68; O 93: -0.24 3.95 0.48; In 1: -0.38 0.25 3.93; Zn 59: 2.77 0.20 -2.84", "about_this_form": ["This form is a minimum in r²SCAN, but not in HSE06. Relaxing it in HSE06 in our DFT code led to another structure, with a move of 0.8 Å. All values here, HSE06's included, are at r²SCAN's structure."], "nuclei": [{"nucleus": "²H of atom 167", "is": "an H on metal", "neighbours_(and_how_many_O_each_metal_has)": "In at 1.81 Å (4 O), In at 2.15 Å (5 O); nearest O at 2.58 and 2.64 Å", "C_Q_MHz": {"r²SCAN": 0.041, "LAK": 0.043, "HSE06": 0.042}, "η": {"r²SCAN": 0.62, "LAK": 0.63, "HSE06": 0.63}}, {"nucleus": "¹⁷O of atom 138", "is": "the most changed O within 4 Å", "neighbours_(and_how_many_O_each_metal_has)": "Zn at 2.16 Å (5 O), In at 2.27 Å (6 O), In at 2.28 Å (5 O), In at 2.28 Å (5 O), In at 2.34 Å (5 O)", "from_the_defect_Å": 2.38, "in_the_perfect_film": "Zn at 2.08 Å (5 O), In at 2.15 Å (6 O), In at 2.20 Å (5 O), In at 2.40 Å (5 O), In at 2.42 Å (6 O)", "moved_from_there_Å": 0.28, "in_the_perfect_film_in_r²SCAN": {"C_Q_MHz": 2.53, "η": 0.62}, "C_Q_MHz": {"r²SCAN": 1.79, "LAK": 1.69, "HSE06": -1.86}, "η": {"r²SCAN": 0.96, "LAK": 0.94, "HSE06": 0.98}}, {"nucleus": "¹¹⁵In of atom 46", "is": "the nearest metal to an H on metal", "neighbours": "O at 2.04, 2.12, 2.14 and 2.36 Å; H at 1.81 Å; nearest metal In at 3.09 Å", "from_the_defect_Å": 1.81, "in_the_perfect_film": "O at 2.03, 2.05, 2.13, 2.14 and 2.41 Å; nearest metal In at 3.09 Å", "moved_from_there_Å": 0.07, "in_the_perfect_film_in_r²SCAN": {"C_Q_MHz": -208, "η": 0.33}, "C_Q_MHz": {"r²SCAN": -181, "LAK": -179, "HSE06": -187}, "η": {"r²SCAN": 0.63, "LAK": 0.61, "HSE06": 0.64}}], "other_atoms_within_4_Å": {"columns": "the atom (and its neighbours), its distance from the defect in Å, C_Q in MHz in the perfect film in r²SCAN, the same here in r²SCAN, LAK and HSE06, and η here in r²SCAN", "rows": ["In 6 (5 O and 1 H, was 6 O) 2.15 171 -164 -163 -169 0.55", "In 0 (5 O, was 6 O) 2.41 -157 -313 -309 -331 0.38", "O 75 (In2Zn2) 2.64 -2.48 -2.48 -2.34 -2.61 0.48", "O 122 (In3Zn2) 2.76 2.69 -1.57 -1.48 -1.62 0.91", "O 113 (In3, was In3Zn) 2.77 3.17 4.57 4.23 4.83 0.62", "O 81 (In4) 2.88 -2.30 -2.73 -2.58 -2.85 0.09", "O 86 (In3Zn) 2.99 -3.47 3.47 3.21 3.70 0.91", "In 36 (5 O) 3.09 166 131 128 137 0.21", "O 117 (In4) 3.16 2.92 3.23 3.05 3.37 0.43", "O 156 (In3Zn) 3.17 -2.15 -2.17 -2.06 -2.27 0.41", "In 19 (5 O) 3.20 376 358 354 376 0.23", "Zn 60 (5 O) 3.39 -14.4 21.3 21.7 21.4 0.68", "O 110 (In2Zn2) 3.42 -2.02 -1.90 -1.92 -1.93 0.82", "O 97 (In3) 3.44 5.54 5.65 5.28 5.93 0.37", "In 8 (6 O) 3.71 166 169 167 179 0.20", "O 164 (In3) 3.76 5.99 5.80 5.34 6.11 0.35", "O 93 (In4) 3.87 2.51 2.69 2.54 2.78 0.36", "In 1 (6 O) 3.95 -174 -155 -156 -164 0.86", "Zn 59 (4 O) 3.97 -12.8 -12.0 -12.1 -12.4 0.47"]}, "run_times": ["r²SCAN ground state, with core levels and field gradients, in VASP, 2 runs (168 atoms): 645 to 785 s each on 16 vCPUs (AMD EPYC, Intel Xeon).", "LAK ground state, with core levels and field gradients, in VASP (168 atoms): 786 s on 16 vCPUs (Intel Xeon).", "HSE06 ground state, with core levels and field gradients, in VASP (168 atoms): 2,618 s on 16 vCPUs (Intel Xeon)."]}